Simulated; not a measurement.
{"material": "AlN with Y on 8.33% of the cation sites, as a (0001) film at +1% biaxial strain", "wanted": "its permittivity, stiffness and piezoelectric constants", "series": ["AlN with 4 X on cation sites, in a cell of 48 formula units, as a film at +1% strain: the element X changes", "AlN with 4 Y on cation sites, in a cell of 48 formula units, as a film: the strain changes", "Wurtzites with 4 Y on cation sites, in a cell of 48 formula units, as a film at +1% strain: the host changes", "AlN with n Y on cation sites, in a cell of 48 formula units, as a film at +1% strain: the number n changes"], "method": "Plane-wave PAW DFT in our DFT code, at 0 K, in a neutral periodic cell of 48 formula units, Al44Y4N48, with a smooth cutoff centred at 570 eV (510 in HSE06). Structures were searched with the learned potential PET-MAD, and relaxed on the forces of r²SCAN+rVV10. The cations are in one fixed quasi-random arrangement. The film is a bulk cell with no surfaces, whose plane is held at this strain from the same composition's stress-free wurtzite phase (positive is tensile). Its height is free. Values in r²SCAN, PBEsol and LDA are each relaxed again in that functional, on its own lattice. Gaps are between the last filled and the first empty level on four k-points that include Γ, after a search for lower electronic states, and HSE06's are on the r²SCAN+rVV10 structures. Optical permittivities and Born charges are by perturbation theory, on k-points that our DFT code refines. The ions' harmonic response, the stiffness and the Berry phases are by finite differences on the k-point (¼, ¼, ¼).", "definitions": "Permittivities are relative and at fixed strain, stiffnesses are at fixed field, and piezoelectric constants are the proper ones. All are those of one domain, with no part from moving walls, hopping defects or a change of phase. Axis 3 is c, from a cation to the anion that it bonds along c, and the tensors are averaged about it. d33f = e33/C33 and e31f = e31 − e33·C13/C33 are a clamped film's, kt² = e33²/(e33² + ε₀·ε33·C33), and the sound speed is the longitudinal one at open circuit. Stiffnesses are the slopes of the stress in the strained state, and C13 is that of σ3. The effective polar frequency is that at which one vibration with all the Born charges' strength would give the ions' part of the permittivity. The shifts are means along axis 3, for a field or a strain along it, and linearity is tested only there. Coordinations are Hoppe's effective ones.", "known_errors": ["Mean errors of r²SCAN+rVV10 against measurements at room temperature, with marks that were set beforehand: undoped wurtzites' stiffness, 5% on 15 values (mark 10%); undoped wurtzites' piezoelectric constants, 17% on 6 values (mark 20%); undoped wurtzites' static permittivity, 8% on 5 values (mark 15%); AlScN's stiffness, 5% on 14 values (mark 10%) and 8% on 6 changes with doping (mark 50%); AlScN's piezoelectric constants e, 10% on 11 values (mark 20%) and 22% on 2 changes with doping (mark 50%); AlScN's piezoelectric constants d, 13% on 7 values (mark 30%); d33 in wurtzite alloys other than AlScN, 57% on 4 values (mark 30%), which misses; their gain in d33, 37% on 6 changes with doping (mark 50%); AlN alloys' coupling, 36% on 7 values (mark 30%) and 65% on 2 changes with doping (mark 50%), which misses; AlN alloys' sound speed, 6% on 5 values (mark 7%) and 20% on 3 changes with doping (mark 50%); AlN alloys' static permittivity, 19% on 8 values (mark 20%); wurtzites' optical permittivity, 12% on 11 values (mark 10%) and 37% on 5 changes with doping (mark 50%), which misses.", "For AlN and its alloys alone, the sizes were off by these amounts: static permittivity −35 to +15% (9 values); constants e −13 to +24% (14 values); constants d −22 to +28% (9 values); coupling −4 to +94% (7 values); stiffness −16 to +14% (19 values); optical permittivity −6 to −3% (3 values).", "Most alloys' measured values are films' or resonators', and laboratories differ by up to about half, so that error may not all be the method's. Strained films, GaN's piezoelectric constants and hosts other than AlN, GaN and ZnO weren't checked against measurements.", "Against denser k-meshes, in three alloys, the semilocal permittivities, stiffnesses and e33 moved by 0.2% at most, and the shears' e by under 2%.", "In 8 polar cells VASP, along our DFT code's patterns of shifts, differed on average by 12.6% in the ions' part of ε33, 1.2% in e33 and 0.3% in C33.", "In 12 nitride alloys, the standard deviation between two or three quasi-random arrangements was 0 to 8% in e33, 1 to 12% in d33f and 0 to 5% in ε33."], "phases": {"wurtzite": {"static_permittivity_33": {"r²SCAN+rVV10": 10.51, "r²SCAN": 10.53, "PBEsol": 11.28, "LDA": 10.99}, "static_permittivity_11": {"r²SCAN+rVV10": 8.62, "r²SCAN": 8.65, "PBEsol": 9.14, "LDA": 8.93}, "optical_permittivity_33": {"r²SCAN+rVV10": 4.63, "r²SCAN": 4.62, "PBEsol": 5.07, "LDA": 4.96}, "optical_permittivity_11": {"r²SCAN+rVV10": 4.48, "r²SCAN": 4.46, "PBEsol": 4.87, "LDA": 4.78}, "e33_C_per_m2": {"r²SCAN+rVV10": 1.9, "r²SCAN": 1.85, "PBEsol": 2.02, "LDA": 2.08}, "e31_C_per_m2": {"r²SCAN+rVV10": -0.6, "r²SCAN": -0.58, "PBEsol": -0.65, "LDA": -0.68}, "e15_C_per_m2": {"r²SCAN+rVV10": -0.27, "r²SCAN": -0.25, "PBEsol": -0.29, "LDA": -0.31}, "d33f_pm_per_V": {"r²SCAN+rVV10": 6.21, "r²SCAN": 6.03, "PBEsol": 7.24, "LDA": 7.15}, "e31f_C_per_m2": {"r²SCAN+rVV10": -1.3, "r²SCAN": -1.24, "PBEsol": -1.46, "LDA": -1.52}, "thickness_coupling_kt2_percent": {"r²SCAN+rVV10": 11.3, "r²SCAN": 10.7, "PBEsol": 12.7, "LDA": 13.3}, "C33_GPa": {"r²SCAN+rVV10": 306, "r²SCAN": 306, "PBEsol": 278, "LDA": 291}, "C11_GPa": {"r²SCAN+rVV10": 344, "r²SCAN": 342, "PBEsol": 321, "LDA": 336}, "C12_GPa": {"r²SCAN+rVV10": 130, "r²SCAN": 127, "PBEsol": 126, "LDA": 134}, "C13_GPa": {"r²SCAN+rVV10": 113, "r²SCAN": 110, "PBEsol": 112, "LDA": 118}, "C44_GPa": {"r²SCAN+rVV10": 114, "r²SCAN": 114, "PBEsol": 105, "LDA": 109}, "sound_speed_along_c_km_per_s": {"r²SCAN+rVV10": 9.97, "r²SCAN": 9.96, "PBEsol": 9.61, "LDA": 9.75}, "gap_eV": {"r²SCAN+rVV10": 4.11, "r²SCAN": 4.13, "PBEsol": 3.43, "LDA": 3.67, "HSE06": 4.88}, "lattice_constants_A": {"r²SCAN+rVV10": [3.198, 4.984], "r²SCAN": [3.202, 4.993], "PBEsol": [3.206, 4.986], "LDA": [3.181, 4.945]}, "what_explains_them_in_r²SCAN+rVV10": {"c_over_a": 1.559, "mean_u": 0.3879, "least_and_most_buckling_of_a_column_A": [0.38, 0.62], "volume_per_cation_site_A3": 22.07, "density_g_per_cm3": 3.472, "by_element": {"Al": {"coordination": 4.0, "bond_A": 1.908, "bader_charge_e": 2.49, "born_charge_11_33_e": [2.56, 2.72], "shift_against_N_pm_per_MV_per_cm": 0.24, "shift_against_N_pm_per_percent_of_strain": 1.0}, "Y": {"coordination": 4.1, "bond_A": 2.204, "bader_charge_e": 1.98, "born_charge_11_33_e": [3.18, 3.38], "shift_against_N_pm_per_MV_per_cm": 0.41, "shift_against_N_pm_per_percent_of_strain": 2.54}, "N": {"coordination": 3.8, "bond_A": 1.915, "bader_charge_e": -2.45, "born_charge_11_33_e": [-2.61, -2.77]}}, "mean_stress_in_the_plane_GPa": 4.0, "effective_polar_frequency_11_33_per_cm": [622, 555], "ions'_part_of_the_permittivity_33": {"linear": 5.87, "between fields of ±1 MV/cm": 5.87}, "with_the_ions_clamped": {"e33_C_per_m2": -0.41, "C33_GPa": 420}, "ions'_part_of_e33_C_per_m2": {"linear": 2.31, "between strains of ±0.5%": 2.31}}}}, "changes": {"from": "AlN with Y on 8.33% of the cation sites, as a (0001) film at 0% biaxial strain", "the wurtzite phase's static permittivity along c": {"r²SCAN+rVV10": 0.25, "r²SCAN": 0.24, "PBEsol": 0.32, "LDA": 0.3, "methods_agree_on_the_sign": "yes"}, "the wurtzite phase's e33, in C/m²": {"r²SCAN+rVV10": 0.19, "r²SCAN": 0.19, "PBEsol": 0.22, "LDA": 0.21, "methods_agree_on_the_sign": "yes"}, "the wurtzite phase's d33 with its plane clamped, in pm/V": {"r²SCAN+rVV10": 1.01, "r²SCAN": 0.97, "PBEsol": 1.25, "LDA": 1.21, "methods_agree_on_the_sign": "yes"}, "the wurtzite phase's thickness coupling kt², in %": {"r²SCAN+rVV10": 2.4, "r²SCAN": 2.3, "PBEsol": 2.7, "LDA": 2.8, "methods_agree_on_the_sign": "yes"}, "the wurtzite phase's C33, in GPa": {"r²SCAN+rVV10": -23, "r²SCAN": -22, "PBEsol": -23, "LDA": -24, "methods_agree_on_the_sign": "yes"}}, "r²SCAN+rVV10_structure_of_the_wurtzite_phase": {"cell_A": [[9.594, 0.0, 0.0], [0.0, 11.078, 0.0], [0.0, 0.0, 9.968]], "fractional_positions": {"Al": "0.9987 0.0027 0.0003; 0.1647 0.2505 0.9989; 0.0014 0.1666 0.2511; 0.1554 0.4141 0.2460; 0.9930 0.9992 0.5013; 0.1592 0.2524 0.5005; 0.9997 0.1672 0.7497; 0.1614 0.4191 0.7551; 0.9980 0.5010 0.0001; 0.1640 0.7495 0.0007; 0.0034 0.6678 0.2509; 0.1572 0.9155 0.2450; 0.9923 0.4976 0.5019; 0.1578 0.7547 0.5012; 0.0009 0.6656 0.7501; 0.1622 0.9164 0.7577; 0.3320 0.0004 0.0033; 0.5008 0.2463 0.0066; 0.3293 0.1735 0.2467; 0.5088 0.4062 0.2494; 0.5072 0.2433 0.4950; 0.3309 0.1598 0.7552; 0.3312 0.5018 0.0105; 0.4946 0.7535 0.9940; 0.3280 0.6815 0.2479; 0.5030 0.9203 0.2446; 0.5070 0.7543 0.5079; 0.3261 0.6716 0.7535; 0.5008 0.9176 0.7564; 0.6692 0.0005 0.9995; 0.8345 0.2487 0.0003; 0.6710 0.1628 0.2499; 0.8368 0.4095 0.2514; 0.6754 0.9965 0.5002; 0.8335 0.2481 0.4999; 0.6688 0.1583 0.7492; 0.8396 0.4155 0.7521; 0.6698 0.4940 0.0022; 0.8410 0.7543 0.9969; 0.8398 0.9212 0.2502; 0.6800 0.4991 0.5051; 0.8357 0.7506 0.5067; 0.6730 0.6701 0.7532; 0.8363 0.9175 0.7514", "Y": "0.3326 0.9988 0.4883; 0.4992 0.4114 0.7448; 0.3285 0.5040 0.4761; 0.6664 0.6693 0.2414", "N": "0.9998 0.0058 0.1897; 0.1632 0.2511 0.1882; 0.9983 0.1632 0.4441; 0.1366 0.4069 0.4327; 0.0003 0.0017 0.6941; 0.1676 0.2510 0.6952; 0.0000 0.1674 0.9406; 0.1659 0.4177 0.9486; 0.9953 0.5023 0.1903; 0.1626 0.7504 0.1896; 0.9979 0.6627 0.4446; 0.1383 0.9095 0.4328; 0.9997 0.4993 0.6941; 0.1622 0.7544 0.6940; 0.0011 0.6654 0.9403; 0.1642 0.9167 0.9494; 0.3297 0.0035 0.2026; 0.5022 0.2423 0.1954; 0.3301 0.1929 0.4339; 0.5275 0.4065 0.4464; 0.3293 0.9944 0.7120; 0.4992 0.2200 0.6834; 0.3327 0.1675 0.9474; 0.4965 0.4151 0.9664; 0.3331 0.5025 0.2108; 0.4783 0.7643 0.1790; 0.3335 0.7006 0.4376; 0.5278 0.9080 0.4330; 0.3110 0.5121 0.6979; 0.4997 0.7505 0.7015; 0.3300 0.6667 0.9451; 0.5011 0.9205 0.9459; 0.6711 0.9993 0.1894; 0.8365 0.2458 0.1925; 0.6723 0.1602 0.4408; 0.8346 0.4128 0.4426; 0.6697 0.9942 0.6933; 0.8319 0.2489 0.6926; 0.6671 0.1669 0.9421; 0.8354 0.4138 0.9424; 0.6720 0.4777 0.1888; 0.8574 0.7633 0.1850; 0.6693 0.6650 0.4639; 0.8349 0.9139 0.4429; 0.6897 0.5093 0.6945; 0.8381 0.7533 0.6982; 0.6682 0.6668 0.9525; 0.8347 0.9194 0.9411"}}, "run_times": ["one phase's search with PET-MAD, and its r²SCAN+rVV10 relaxations in our DFT code (96 atoms): 152 s on 4 vCPUs (AMD EPYC).", "one phase's search with PET-MAD, and its r²SCAN+rVV10 relaxations in our DFT code (96 atoms): 111 s on 8 vCPUs (AMD EPYC).", "one phase's r²SCAN+rVV10 relaxations in our DFT code as a clamped film, with starts and steps from PET-MAD (96 atoms): 79 s on 8 vCPUs (AMD EPYC).", "r²SCAN+rVV10 relaxations and responses to fields and strains, for 1 phase, in our DFT code (96 atoms): 1,141 s on 16 vCPUs (Intel Xeon).", "the phases relaxed again in r²SCAN, in our DFT code, with steps from PET-MAD (96 atoms): 74 s on 8 vCPUs (Intel Xeon).", "r²SCAN relaxations and responses to fields and strains, for 1 phase, in our DFT code (96 atoms): 275 s on 16 vCPUs (AMD EPYC).", "the phases relaxed again in PBEsol, in our DFT code, with steps from PET-MAD (96 atoms): 93 s on 8 vCPUs (Intel Xeon).", "PBEsol relaxations and responses to fields and strains, for 1 phase, in our DFT code (96 atoms): 309 s on 16 vCPUs (Intel Xeon).", "the phases relaxed again in LDA, in our DFT code, with steps from PET-MAD (96 atoms): 93 s on 8 vCPUs (Intel Xeon).", "LDA relaxations and responses to fields and strains, for 1 phase, in our DFT code (96 atoms): 232 s on 16 vCPUs (Intel Xeon).", "HSE06 single points in our DFT code, with a search for lower electronic states (96 atoms): 135 s on 16 vCPUs (AMD EPYC)."]}